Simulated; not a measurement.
{"formula": "HgTl2Pb2", "space_group": "I4/mmm", "property": "relaxed structure and formation energy", "method": {"name": "r²SCAN", "program": "dft", "known_error": "On alloys and other crystals with few anions or none in our tests, it missed measured formation enthalpies by 0.05 eV per atom and volumes by 1.5% on average. Its competing phases and elements may have used any of our builds. Put on one zero, their energies agreed within 0.13 meV per atom in nine of ten, but about one magnetic run in fifty ended in another state."}, "notes": ["A learned potential took the relaxation's first steps, and DFT finished it. No distortion of lower symmetry was looked for, except any that an order of spins or orbitals brings, so the crystal may be unstable against one.", "The hull is built from a list of measured and predicted phases of these elements, in the same method. Most of those were relaxed by a learned potential and then loosely by DFT, which in a few left the potential's cell as it was.", "Without spin–orbit coupling, which lowers free atoms of Tl, Pb, Bi and Po, the cohesive energy is too high.", "The states at the Fermi level are averaged over about 0.1 eV.", "Our list of phases has no other structure of this formula, so none was compared."], "values": {"formation_energy_eV_per_atom": -0.019, "energy_above_hull_meV_per_atom": 8, "cohesive_energy_eV_per_atom": 2.07, "band_gap_eV": 0.0, "states_at_fermi_level_per_eV_per_atom": 0.39, "unenhanced_sommerfeld_coefficient_mJ_per_K2_per_mol_of_atoms": 0.92, "density_g_per_cm3": 11.38, "volume_Å3_per_atom": 29.86, "magnetic_order": "none", "formation_energy_with_spin_orbit_eV_per_atom": -0.018, "band_gap_with_spin_orbit_eV": 0.0, "states_at_fermi_level_with_spin_orbit_per_eV_per_atom": 0.37, "dimensions_of_bonding": 3, "is_polar": false, "nearest_neighbours_Å": {"Hg–Tl": 3.35, "Pb–Pb": 3.4}, "neighbours": {"Hg": "8 Tl at 3.35 Å", "Tl": "4 Hg at 3.35 Å, 4 Pb at 3.55 Å and 4 Tl at 3.59 Å [cuboctahedron]", "Pb": "8 Pb (4 at 3.40 and 4 at 3.59 Å) and 4 Tl at 3.55 Å [cuboctahedron]"}, "shortest_distances_of_other_pairs_Å": {"Hg–Hg": 3.59}, "lowest_mixture_of_other_formulas": [{"formula": "Tl4Pb5", "space_group": "I4/mmm", "share_of_atoms": 0.72, "formation_energy_eV_per_atom": -0.023, "structure_is_from": "Alexandria"}, {"formula": "Hg3Tl", "space_group": "Pm-3m", "share_of_atoms": 0.267, "formation_energy_eV_per_atom": -0.036, "structure_is_from": "the Materials Project"}, {"formula": "Tl", "share_of_atoms": 0.013}], "energy_above_that_mixture_meV_per_atom": 8}, "structure": {"cell": {"a": 3.586, "c": 23.221}, "sites": [["Hg", "2a", 0, 0, 0], ["Tl", "4e", 0, 0, 0.4059], ["Pb", "4e", 0, 0, 0.2013]], "relaxed_in": "r²SCAN", "before_relaxation": {"source": "a calculated one from the Alexandria database", "space_group": "I4/mmm", "cell": {"a": 3.607, "c": 23.368}, "sites": [["Hg", "2a", 0, 0, 0], ["Tl", "4e", 0, 0, 0.405], ["Pb", "4e", 0, 0, 0.2008]]}}, "notes_on_the_results": {"notes": ["The values with spin–orbit coupling rest on a further run, with no atom moved. All the others leave it out. The coupling's change in the states at the Fermi level is only rough, above all near a band's edge, since its tetrahedra aren't corrected for the bands' curvature.", "The formation energy is relative to solid Hg, hcp Tl and fcc Pb.", "The relaxed crystal is itself among the listed phases, one from Alexandria.", "No moments survive from a start with parallel spins."]}, "run_times": {"relaxation_and_ground_state": ["The learned potential PET-MAD, first guess at the structure, which DFT may not use (5 atoms): 12 s on 4 vCPUs (AMD EPYC).", "r²SCAN single point, 3 runs (5 atoms): from 6 s (200 k-points, light settings) to 12 s (200 k-points, spin-polarised, light settings) on 4 vCPUs (Intel Xeon 6975P-C), summing to 28 s.", "r²SCAN relaxation, 2 runs (5 atoms, 10 steps): 26 s (675 k-points) and 27 s (256 k-points) on 4 vCPUs.", "r²SCAN single point with band energies (5 atoms, 288 k-points, bands at 157 k-points): 11 s on 4 vCPUs (Intel Xeon 6975P-C).", "r²SCAN single point with density of states (5 atoms, 144 k-points, 1,152-point k-mesh for the density of states): 15 s on 4 vCPUs (Intel Xeon 6975P-C).", "r²SCAN+SOC single point with density of states (5 atoms, 144 k-points, 1,152-point k-mesh for the density of states): 20 s on 4 vCPUs (Intel Xeon 6975P-C).", "Together these used 9.3 vCPU-minutes."]}}